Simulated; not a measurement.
{"formula": "EuSe", "space_group": "Fm-3m", "property": "relaxed structure and ground state", "method": {"name": "vdW-DF-cx", "program": "VASP 6.6.1", "in_general": "The crystal is relaxed with density functional theory in VASP, a plane-wave PAW code, using vdW-DF-cx, a nonlocal van der Waals functional, with spin. DFT starts from a learned potential's guess (PET-MAD or PET-OMat) where that lies near the starting structure, and from the starting structure too where the guess goes far. A few collinear magnetic orders are tried wherever a moment survives, and the relaxation keeps the starting symmetry unless such an order lowers it. All this is at 0 K, for perfectly ordered crystals, without zero-point energy, spin–orbit coupling or a Hubbard U. VASP gives the energies, forces and stresses, and our own optimiser moves the atoms and the cell, with the stress corrected for the finite cutoff.", "caveats": ["The ground state's runs didn't search the filling of the open d or f shell, so a state of lower energy, perhaps with a gap, may have been missed."]}, "caution": "Some of these results are doubtful; see the notes after them.", "structure": {"cell": {"a": 6.002}, "sites": [["Eu", "4a", 0, 0, 0], ["Se", "4b", 0.5, 0.5, 0.5]], "relaxed_in": "vdW-DF-cx", "starting_structure": "a measured one from the Crystallography Open Database", "before_relaxation": {"space_group": "Fm-3m", "cell": {"a": 6.191}, "sites": [["Eu", "4a", 0, 0, 0], ["Se", "4b", 0.5, 0.5, 0.5]]}}, "values": {"volume_Å3_per_atom": 27.03, "density_g_per_cm3": 7.09, "formation_energy_eV_per_atom": -2.11, "band_gap_eV": 0.0, "magnetic_order": "ferromagnetic", "net_spin_moment_μB_per_formula_unit": 6.96, "largest_atomic_spin_moment_μB": 6.74}, "measured": ["Measured at an unlisted temperature: a = 6.191 Å (Wyckoff, Crystal Structures, volume 1, 1963; COD 9008634). The relaxed volume is 8.9% smaller."], "notes_on_the_results": {"notes": ["Relaxed EuSe: space group Fm-3m, 2 atoms in the primitive cell, 27.03 Å³ per atom, 7.09 g/cm³", "Neighbours: Eu has 6 Se at 3.00 Å [EuSe₆ octahedron]. Se has 6 Eu at 3.00 Å.", "Formation energy: −2.110 eV per atom, from bcc Eu (space group Im-3m, antiferromagnetic in vdW-DF-cx) and trigonal Se (space group P3_121).", "Magnetism: ferromagnetic, with a net moment of 6.96 μB per formula unit (μ₀M = 1.500 T). The pairs that Se bridges at over 140° are Eu–Se–Eu at 6.00 Å (180°). The moments within atomic spheres, whose radii are about 0.4 of each atom's shortest bond and so grow with it, are Eu 6.74, Se −0.06 μB.", "This is the lowest state found from five collinear starts. On the structure relaxed from parallel spins, rougher runs with fewer k-points give the states these energies in meV per Eu, by the share of Eu–Eu pairs that are opposed: parallel, 0; 1/4 at 4.24 Å and half at 6.00 Å, +11.3; 2/3 at 4.24 Å and none at 6.00 Å, +23; half at 4.24 Å and all at 6.00 Å, +28. With each relaxed and with the full k-points, the best other state of short period lies 23 meV per Eu higher. An order that turns over less often, as with two layers up and two down, or unevenly, as with one spin in four, lies closer to parallel spins, at +11.9 meV per Eu with the full k-points, but isn't counted as the best other state. The list leaves out further states, from +30 up.", "Band gap (vdW-DF-cx): none, as the valence and conduction bands overlap, by at least 0.45 eV. The density of states at the Fermi level, averaged over about 0.1 eV, is 0.51 per eV per atom. Its spin polarisation is 80%, in favour of the majority spin. It isn't a half-metal: the minority spin has a gap of 1.90 eV, but the Fermi level lies 0.30 eV above it. But vdW-DF-cx puts europium's filled 4f states too high, which often closes a gap, and makes what is said of the two spins unreliable. The electrons here nearly fill whole bands, so the real crystal may well be a semiconductor."], "on_the_method": {"caveats": ["The density of states at the Fermi level, averaged over about 0.1 eV, is 0.51 per eV per atom. Its spin polarisation is 80%, in favour of the majority spin. It isn't a half-metal: the minority spin has a gap of 1.90 eV, but the Fermi level lies 0.30 eV above it. But vdW-DF-cx puts europium's filled 4f states too high, which often closes a gap, and makes what is said of the two spins unreliable."]}}, "run_times": {"this_calculation": ["VASP, vdW-DF-cx single point, 8 runs (spin-polarised): from 20 s (2 atoms, 5×5×5 k-mesh, light settings) to 8.2 min (8 atoms, 1,024 k-points) on 16 vCPUs, summing to 17 min.", "The learned potential PET-OMat, finite-difference Hessian to precondition DFT's relaxation, 4 runs: from 8 s to 9 s (both of those: 2 atoms) on 4 vCPUs (AMD EPYC), summing to 33 s.", "VASP, vdW-DF-cx relaxation, 4 runs (spin-polarised): from 1.7 min (2 atoms, 1,024 k-points, 3 steps) to 16 min (4 atoms, 2,048 k-points, 5 steps) on 16 vCPUs, summing to 24 min.", "VASP, vdW-DF-cx single point with band energies (2 atoms, 16×16×16 k-mesh, bands at 89 k-points, spin-polarised): 88 s on 16 vCPUs (Intel Xeon).", "Together these used 11 vCPU-hours."]}}